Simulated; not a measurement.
{"conductor": "NbSi2 (C40)", "space_group": "P6_222 (180)", "shape": "a free-standing (10-10) film with both faces ending in Si that, as cut, lies 0.66 Å above the next layer, of Si", "atoms_in_the_bare_cut's_repeat": "Nb5Si12", "nominal_thickness_nm_at_r²SCAN's_lattice": 0.79, "series": ["The (10-10) films of NbSi2 (C40) with both faces ending in Si that, as cut, lies 0.66 Å above the next layer, of Si", "Conductors' bare films of about 0.7 nm in thickness"], "about": "The ballistic conductance counts the channels that are open along the current, with the atoms at rest. It's the most that this perfect periodic structure could pass, with ideal contacts, and isn't a resistivity: a real line conducts far less once it's longer than a mean free path, and roughness can scatter its surface's states most.", "method": "Plane-wave PAW DFT in VASP, in r²SCAN, PBEsol, RPBE and PBEsol+SOC, at 450 eV, with the datasets Si and Nb_pv, about 15 Å of vacuum and no dipole correction. The structure is r²SCAN's, and in PBEsol and RPBE it's scaled evenly to that method's own bulk volume, without being relaxed again. PBEsol+SOC adds spin–orbit coupling to PBEsol's converged potential, without further self-consistency. The self-consistent run, which gives the work function, has a Gaussian smearing of 0.06 eV, and k-points that span 60 Å or more. In its fixed potential we took the bands and their slopes at 70 k-points in r²SCAN. Our own script then continued each level linearly across its cell of that mesh, found the chemical potential at 300 K, and averaged the number of open channels over the electrons' energies. The bulk's values are calculated likewise, along the same direction. The nominal thickness is that of a layer that holds the conductor's atoms at the bulk's mean volume for an atom. The excess energy is at 0 K, over as much of the bulk crystal as its atoms make, with the rest as diamond Si. That is a lower bound, as the conductor may form a richer compound before it can stand beside that element. 1 fΩ m² is 10⁻¹⁵ Ω m², and one quantum is 77.5 µS.", "structure_found_by": "It's a flat cut through the crystal. It keeps r²SCAN's bulk lattice along its plane, in the shortest repeat. PBEsol relaxed all its atoms, both as cut and from a shaken start with no symmetry. The shaken one ended no lower, to within 6 meV, so r²SCAN then relaxed the other. Longer repeats and other packings weren't searched, so it needn't be the lowest form, and a real film might reconstruct or break up. r²SCAN's relaxation has 0.1 eV of smearing, and k-points that span 40 Å or more. With those it also tried a start with parallel moments and one with mixed signs. No moment of 0.1 μB stayed that lowers the cell by 3 meV, so the final runs start with no spin.", "tests": "Our sums gave free electrons' exact conductance within 1% in one, two and three dimensions, but they can miscount at a node or a small gap, usually upwards, unless the mesh there is very fine. Several metals' bulk conductances are within about 1% of those that a second code, our DFT code, gave by another method, and CoSi's and CuAl2's within 3%. A finer mesh moved most tested bulks' by at most about 1%. In seven films, of Cu, Ru, Mo, NiAl, MoP, CoSi and NbAs, a cutoff of 600 eV, 5 Å more vacuum, denser k-points or a finer mesh for the bands moved r²SCAN's conductance by at most 1.1%, its excess energy by 0.4% and its work function by 0.03 eV (0.7%). ", "lab_check": "The conductance hasn't been checked against measurements. The work functions missed our check, on 24 clean faces of ten elements, in films of 1.5 nm or more, against Derry, Kern and Worth's recommended values (as arXiv:1902.07811 quotes them). On average r²SCAN's were 0.28 eV (5.9%) off, PBEsol's 0.20 eV (4.2%) and RPBE's 0.41 eV (8.7%), mostly too low, where our mark was 5%. Their changes between faces were 38 to 43% off, against a mark of 35%, though about 89% had the right sign.", "results": {"r²SCAN": {"ballistic_conductance_along": {"[1-210]": {"in_quanta_of_2e2_over_h_per_nm_of_width": 2.44, "per_area_of_the_cross_section_per_fOhm_m2": 0.24, "the_bulk's_per_fOhm_m2": 0.358, "over_the_bulk's": 0.671, "quanta_with_the_chemical_potential_shifted_by_eV": {"-0.2": 4.03, "-0.1": 2.88, "+0.1": 2.23, "+0.2": 2.22}}, "[0001]": {"in_quanta_of_2e2_over_h_per_nm_of_width": 3.84, "per_area_of_the_cross_section_per_fOhm_m2": 0.379, "the_bulk's_per_fOhm_m2": 0.338, "over_the_bulk's": 1.12, "quanta_with_the_chemical_potential_shifted_by_eV": {"-0.2": 4.56, "-0.1": 2.78, "+0.1": 3.47, "+0.2": 3.4}}}, "density_of_states_at_the_chemical_potential_per_eV_and_atom_of_the_conductor": 0.446, "the_bulk's_density_of_states": 0.327, "work_function_eV": 4.44, "excess_energy_eV_per_atom": 0.458, "excess_energy_per_nominal_surface_J_m2": 1.97}, "PBEsol": {"lengths_scaled_by": 0.9958, "ballistic_conductance_along": {"[1-210]": {"in_quanta_of_2e2_over_h_per_nm_of_width": 2.38, "per_area_of_the_cross_section_per_fOhm_m2": 0.235, "the_bulk's_per_fOhm_m2": 0.36, "over_the_bulk's": 0.653, "quanta_with_the_chemical_potential_shifted_by_eV": {"-0.2": 3.92, "-0.1": 2.6, "+0.1": 2.25, "+0.2": 2.35}}, "[0001]": {"in_quanta_of_2e2_over_h_per_nm_of_width": 3.97, "per_area_of_the_cross_section_per_fOhm_m2": 0.393, "the_bulk's_per_fOhm_m2": 0.351, "over_the_bulk's": 1.12, "quanta_with_the_chemical_potential_shifted_by_eV": {"-0.2": 4.66, "-0.1": 2.95, "+0.1": 3.64, "+0.2": 3.69}}}, "density_of_states_at_the_chemical_potential_per_eV_and_atom_of_the_conductor": 0.466, "the_bulk's_density_of_states": 0.353, "work_function_eV": 4.42, "excess_energy_eV_per_atom": 0.469, "excess_energy_per_nominal_surface_J_m2": 2.03}, "RPBE": {"lengths_scaled_by": 1.0076, "ballistic_conductance_along": {"[1-210]": {"in_quanta_of_2e2_over_h_per_nm_of_width": 2.51, "per_area_of_the_cross_section_per_fOhm_m2": 0.246, "the_bulk's_per_fOhm_m2": 0.354, "over_the_bulk's": 0.695, "quanta_with_the_chemical_potential_shifted_by_eV": {"-0.2": 3.84, "-0.1": 3.36, "+0.1": 2.19, "+0.2": 2.16}}, "[0001]": {"in_quanta_of_2e2_over_h_per_nm_of_width": 3.97, "per_area_of_the_cross_section_per_fOhm_m2": 0.388, "the_bulk's_per_fOhm_m2": 0.34, "over_the_bulk's": 1.14, "quanta_with_the_chemical_potential_shifted_by_eV": {"-0.2": 4.68, "-0.1": 3.58, "+0.1": 3.52, "+0.2": 3.24}}}, "density_of_states_at_the_chemical_potential_per_eV_and_atom_of_the_conductor": 0.495, "the_bulk's_density_of_states": 0.365, "work_function_eV": 4.32, "excess_energy_eV_per_atom": 0.406, "excess_energy_per_nominal_surface_J_m2": 1.72}, "PBEsol+SOC": {"lengths_scaled_by": 0.9958, "ballistic_conductance_along": {"[1-210]": {"in_quanta_of_2e2_over_h_per_nm_of_width": 2.35, "per_area_of_the_cross_section_per_fOhm_m2": 0.233, "the_bulk's_per_fOhm_m2": 0.36, "over_the_bulk's": 0.646, "quanta_with_the_chemical_potential_shifted_by_eV": {"-0.2": 3.9, "-0.1": 2.67, "+0.1": 2.26, "+0.2": 2.37}}, "[0001]": {"in_quanta_of_2e2_over_h_per_nm_of_width": 3.92, "per_area_of_the_cross_section_per_fOhm_m2": 0.388, "the_bulk's_per_fOhm_m2": 0.351, "over_the_bulk's": 1.11, "quanta_with_the_chemical_potential_shifted_by_eV": {"-0.2": 4.57, "-0.1": 2.84, "+0.1": 3.63, "+0.2": 3.68}}}, "density_of_states_at_the_chemical_potential_per_eV_and_atom_of_the_conductor": 0.465, "the_bulk's_density_of_states": 0.354}}, "agreement_on_the_conductance_per_area": {"[1-210]": {"range_across_methods_as_percent_of_their_mean": 5, "it_is": "below the bulk's in every method"}, "[0001]": {"range_across_methods_as_percent_of_their_mean": 4, "it_is": "above the bulk's in every method"}}, "inside_the_film": {"about": "In r²SCAN. The shares of the conductance along [1-210] weigh each state by its projections on the atoms' spheres, which favour d orbitals.", "layers": 11, "spacings_of_the_top_layers_in_the_bulk_and_here_A": [[0.658, 0.432], [0.764, 0.679], [0.764, 0.729]], "percent_of_the_conductance_by_layer_from_the_top": [["Si2", 9.8], ["Si", 2.3], ["Nb2", 25.4], ["Si", 2.6], ["Si2", 1.9], ["Nb", 15.9], ["Si2", 1.9], ["Si", 2.6], ["Nb2", 25.4], ["Si", 2.3], ["Si2", 9.8]]}, "structure_in_r²SCAN": {"repeat_A": [[4.8062, 0.0, 0.0], [0.0, 6.5891, 0.0]], "currents'_directions": {"[1-210]": [1.0, 0.0, 0.0], "[0001]": [0.0, 1.0, 0.0]}, "atoms_A": [["Si", 3.719, 3.051, 7.813], ["Si", 1.087, 5.735, 7.813], ["Si", 2.403, 7.687, 8.245], ["Nb", 1.23, 3.329, 8.924], ["Nb", 3.577, 5.457, 8.924], ["Si", 4.806, 7.687, 9.653], ["Si", 5.944, 5.5, 10.382], ["Si", 3.668, 3.286, 10.382], ["Nb", 2.403, 7.687, 11.0], ["Si", 5.944, 3.286, 11.618], ["Si", 3.668, 5.5, 11.618], ["Si", 4.806, 7.687, 12.347], ["Nb", 3.577, 3.329, 13.076], ["Nb", 1.23, 5.457, 13.076], ["Si", 2.403, 7.687, 13.755], ["Si", 3.719, 5.735, 14.187], ["Si", 1.087, 3.051, 14.187]]}, "run_times": ["r²SCAN relaxation of a bulk crystal, in VASP, 4 runs (2 to 9 atoms): 14 to 308 s each on 16 vCPUs (AMD EPYC, Intel Xeon).", "r²SCAN bands of a bulk crystal, in VASP (9 atoms): 323 s on 32 vCPUs (AMD EPYC).", "PBEsol relaxation of a bulk crystal, in VASP, 4 runs (2 to 9 atoms): 5 to 167 s each on 16 vCPUs (AMD EPYC, Intel Xeon).", "PBEsol bands of a bulk crystal, in VASP (9 atoms): 148 s on 32 vCPUs (AMD EPYC).", "RPBE relaxation of a bulk crystal, in VASP, 4 runs (2 to 9 atoms): 10 to 211 s each on 16 vCPUs (AMD EPYC, Intel Xeon).", "RPBE bands of a bulk crystal, in VASP (9 atoms): 191 s on 32 vCPUs (Intel Xeon).", "PBEsol bands with spin–orbit coupling of a bulk crystal, in VASP (9 atoms): 907 s on 32 vCPUs (AMD EPYC).", "PBEsol relaxation of a film, in VASP, 2 runs (17 atoms): 504 to 898 s each on 16 vCPUs (AMD EPYC, Intel Xeon).", "r²SCAN relaxation of a film, in VASP (17 atoms): 1,898 s on 16 vCPUs (Intel Xeon).", "r²SCAN single point of a film, in VASP, 2 runs (17 atoms): 1,007 to 1,122 s each on 16 vCPUs (AMD EPYC).", "r²SCAN bands of a film, in VASP (17 atoms): 1,936 s on 16 vCPUs (Intel Xeon).", "r²SCAN single point of a bulk crystal, in VASP, 2 runs (2 to 9 atoms): 27 to 406 s each on 16 vCPUs (AMD EPYC).", "PBEsol bands of a film, in VASP (17 atoms): 1,185 s on 16 vCPUs (AMD EPYC).", "PBEsol single point of a bulk crystal, in VASP, 2 runs (2 to 9 atoms): 9 to 169 s each on 16 vCPUs (AMD EPYC, Intel Xeon).", "RPBE bands of a film, in VASP (17 atoms): 607 s on 32 vCPUs (Intel Xeon).", "RPBE single point of a bulk crystal, in VASP, 2 runs (2 to 9 atoms): 9 to 231 s each on 16 vCPUs (AMD EPYC).", "PBEsol bands with spin–orbit coupling of a film, in VASP (17 atoms): 2,578 s on 16 vCPUs (AMD EPYC)."]}